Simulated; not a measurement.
{"material": "amorphous SiO₂/largely crystalline HfO₂ with an oxide layer of 75% Y and 25% Sc", "family": "dipole layers between amorphous silica and largely crystalline hafnia", "design": {"dopant": "Y", "codopant": "Sc", "share": 25}, "added_cations_1e14_per_cm2": {"Sc": 1.81, "Y": 5.44}, "method": "Learned potentials made this structure. NEP89 quenched the two films, and PET-MAD relaxed them, and then, with every mass set to 25 u, melted the middle of the stack at 5000 K, held it at 3200 K for 4.5 ps, cooled it to 1400 K in 9 ps and then to 100 K, and relaxed it. r²SCAN at 500 eV (PAW, Γ point, dipole correction) then relaxed it for up to 12 steps, towards 0.12 eV/Å. Atoms tagged 0 stayed where the potentials put them, and those tagged 2 moved as one body. The undoped stacks' and crystalline oxides' values were calculated beforehand in the DFT code, with the same PAW files. A threshold shift is the vacuum step of a blank, which is the same stack with a layer of HfO₂, less this stack's.", "check_against_measurements": "This method missed its check: for six elements, differences between mean shifts were 0.32 V off, where 0.25 was allowed and predicting no change gives 0.44. That supports a large change's direction, and not its size. The other quantities are unchecked. Measured with Sc alone, in other stacks: −0.05 V for a whole film of its oxide, with fixed charge taken out (Adachi et al., ECS Transactions 11(4), 157, 2007). Measured with Y alone, in other stacks: −0.14 V for 0.1 nm of its oxide, and −0.22 V for 0.7 nm (Zheng et al., IEEE Transactions on Electron Devices, 2022).", "limits": "There is no silicon channel, gate metal or fixed charge, and the layer was put at the interface by hand. The potentials have no explicit long-range electrostatics. PET-MAD's energies favour large dipoles more than r²SCAN's do, so it probably exaggerates differences between layers. The slab's free faces can set its gap. The melt's height is fixed by an assumed volume for each oxide, which the added thickness mostly repeats.", "note": "This is one small glass. Its step scatters from glass to glass by 0.6 to 1.2 V, depending on the layer, so only the mean of many is a prediction. A state's shares are as the DFT code divides it among the atoms, and another division would give other shares.", "zero_of_the_shifts": "The blank only adds HfO₂ to HfO₂, which should shift nothing, yet its vacuum step lies 0.26 ± 0.05 V from that of the stack with no layer, for an unknown cause. So the zero of these shifts is unsure by about that much, and those from the blank were mostly more negative than the measured ones.", "threshold_shift_of_all_cells_V": {"mean": -0.371, "standard_error": 0.071, "cells": 128, "mean_from_the_stack_with_no_layer": -0.106}, "r2SCAN": {"vacuum_step_hafnia_less_silica_eV": -2.089, "slab_gap_eV": 3.35, "highest_filled_state_shares": {"O": 0.95, "Si": 0.04, "Hf": 0.0, "Y": 0.01, "Sc": 0.0}, "lowest_empty_state_shares": {"O": 0.43, "Si": 0.0, "Hf": 0.56, "Y": 0.0, "Sc": 0.0}, "threshold_shift_V": 0.399, "largest_force_left_eV_per_angstrom": 0.082, "dopants": {"Sc": {"effective_coordination_number": 4.6, "oxygen_bond_angstrom": 2.046, "share_of_its_oxygens_on_Si": 0.4, "share_of_its_oxygens_on_Hf": 0.6}, "Y": {"effective_coordination_number": 5.26, "oxygen_bond_angstrom": 2.264, "share_of_its_oxygens_on_Si": 0.52, "share_of_its_oxygens_on_Hf": 0.44}}, "Si_O_Si_bridges": 42, "oxygens_on_one_Si": 13, "O_O_bonds": 0}, "structure_from_the_learned_potentials": {"cell_angstrom": [10.5, 10.5, 29.0], "elements": "O O O O O O O O O Si O O Si Si O Si Si Si O O O O O O O Si O O O O O Si O O O O O O O O O O Si Si Si O Si O O O Si O O O Si Si O O Si Si Si O Si O Si Si O O Si O Si Si O Hf O O O O O O O Hf Hf O O O Hf Hf O Hf O O O Hf Hf O Hf O O O Hf O O O O O O Hf O O O O Hf O O Hf O Hf Hf O O O O Hf O Hf O O O O O Hf O Hf Hf O Hf Hf O Hf O Hf O O O Y O O Y O O O O O Sc O Y Y O Y O O Sc Y", "tags": "10010001001010111010110111011000110111100011001000000010111011111011000022212112122111212112221111111212121121222111112212211211122222122122212211111111111111111111", "positions_angstrom": [[1.284, 0.798, 10.297], [7.977, 2.748, 6.827], [0.426, 9.484, 7.409], [3.367, 3.216, 13.826], [2.584, 2.646, 5.699], [4.185, 0.449, 6.16], [9.515, 9.741, 5.222], [1.505, 5.603, 9.792], [2.039, 4.202, 7.725], [7.746, 1.691, 8.022], [8.036, 0.497, 11.302], [6.371, 1.012, 7.565], [2.59, 0.617, 9.348], [0.568, 9.525, 5.783], [4.646, 0.774, 12.66], [4.558, 6.12, 10.204], [0.739, 5.029, 11.102], [9.56, 9.828, 8.197], [3.152, 9.577, 9.497], [1.297, 8.131, 5.285], [8.425, 6.366, 10.004], [10.285, 10.377, 12.182], [8.597, 4.931, 5.585], [1.793, 4.679, 12.376], [7.487, 2.401, 9.442], [1.204, 0.575, 11.905], [0.085, 3.268, 6.197], [7.741, 6.323, 12.675], [5.777, 2.53, 11.187], [8.351, 9.051, 7.441], [9.152, 0.88, 8.027], [5.559, 10.349, 6.818], [4.386, 8.557, 12.962], [10.327, 6.256, 11.739], [2.138, 6.81, 7.461], [3.447, 6.463, 11.28], [9.671, 9.436, 9.745], [7.734, 4.076, 11.255], [2.356, 10.095, 12.405], [9.245, 4.48, 8.169], [2.243, 1.184, 7.852], [7.773, 6.522, 7.536], [8.804, 6.753, 11.521], [1.841, 3.37, 13.379], [9.147, 3.828, 6.661], [1.614, 5.299, 5.402], [3.729, 9.975, 13.223], [8.038, 7.598, 5.2], [1.598, 0.23, 5.45], [6.657, 4.666, 8.796], [1.607, 3.85, 6.207], [4.051, 5.562, 8.719], [10.165, 6.702, 6.565], [6.602, 9.758, 5.678], [4.978, 1.142, 11.06], [1.216, 6.734, 6.126], [1.664, 7.635, 14.392], [5.474, 4.945, 10.899], [4.741, 9.114, 9.553], [2.69, 1.112, 6.282], [6.587, 3.693, 10.167], [10.453, 3.682, 10.871], [9.064, 9.811, 11.215], [5.244, 7.631, 9.996], [1.784, 7.17, 15.902], [8.066, 5.465, 8.717], [3.719, 1.531, 10.102], [5.502, 10.199, 10.516], [8.619, 6.443, 6.164], [5.19, 9.317, 8.05], [2.451, 5.576, 8.474], [8.099, 9.102, 5.829], [5.512, 3.858, 21.983], [4.042, 7.358, 23.37], [2.747, 2.112, 23.745], [0.897, 5.597, 20.211], [5.189, 9.108, 23.796], [3.998, 2.013, 19.703], [6.831, 6.899, 17.485], [8.042, 3.86, 21.793], [9.261, 5.143, 18.542], [6.629, 5.608, 22.274], [1.378, 2.111, 22.271], [9.216, 2.3, 19.626], [4.415, 6.703, 18.604], [7.458, 5.625, 20.221], [1.379, 9.11, 22.268], [7.795, 3.071, 15.676], [10.44, 2.108, 23.797], [2.811, 0.42, 19.748], [5.382, 9.001, 16.753], [2.748, 9.113, 23.743], [2.746, 5.614, 23.744], [4.042, 0.358, 23.373], [7.901, 3.817, 19.481], [1.396, 9.265, 20.048], [0.214, 1.908, 18.373], [6.959, 1.231, 15.452], [9.646, 0.046, 18.58], [3.578, 10.399, 14.774], [7.16, 9.819, 16.119], [2.792, 7.36, 21.786], [1.681, 0.41, 17.936], [5.187, 5.608, 23.796], [9.613, 2.6, 16.72], [7.997, 5.611, 23.75], [6.705, 2.119, 20.086], [5.38, 2.192, 18.283], [0.262, 3.861, 21.984], [6.839, 9.174, 20.071], [0.263, 7.36, 21.983], [10.441, 9.11, 23.796], [9.293, 7.36, 23.376], [4.316, 1.325, 16.838], [0.432, 6.425, 16.538], [5.541, 8.217, 18.665], [6.824, 0.507, 18.004], [0.528, 9.122, 18.311], [4.041, 3.857, 23.374], [8.042, 0.36, 21.791], [3.04, 6.125, 15.931], [7.998, 2.112, 23.751], [8.044, 7.359, 21.792], [8.736, 6.763, 17.083], [5.928, 3.808, 15.236], [6.63, 2.11, 22.276], [4.066, 9.683, 18.843], [6.976, 3.456, 17.749], [8.73, 5.058, 15.917], [2.792, 0.36, 21.787], [5.514, 0.36, 21.984], [9.295, 0.358, 23.374], [0.264, 0.36, 21.98], [1.377, 5.611, 22.27], [0.163, 4.357, 16.334], [5.189, 2.109, 23.8], [6.63, 9.109, 22.273], [7.914, 0.416, 19.632], [5.516, 7.359, 21.983], [9.292, 3.859, 23.377], [7.998, 9.112, 23.749], [9.518, 6.366, 20.2], [2.79, 3.86, 21.789], [10.439, 5.61, 23.798], [6.934, 9.094, 14.366], [4.782, 1.898, 14.773], [4.356, 3.938, 18.017], [1.185, 1.998, 12.72], [5.009, 5.56, 16.739], [8.819, 8.71, 16.536], [0.92, 3.779, 14.658], [8.521, 8.372, 11.755], [8.178, 3.166, 13.747], [1.945, 8.479, 16.927], [6.346, 7.86, 13.084], [1.441, 2.059, 20.065], [8.969, 2.43, 11.759], [2.704, 4.033, 19.467], [9.615, 7.733, 18.844], [3.226, 6.53, 13.348], [1.279, 3.587, 17.827], [5.373, 6.288, 13.935], [3.558, 9.956, 16.77], [6.495, 4.589, 13.033]]}, "structure_after_r2SCAN": {"cell_angstrom": [10.5, 10.5, 29.0], "elements": "O O O O O O O O O Si O O Si Si O Si Si Si O O O O O O O Si O O O O O Si O O O O O O O O O O Si Si Si O Si O O O Si O O O Si Si O O Si Si Si O Si O Si Si O O Si O Si Si O Hf O O O O O O O Hf Hf O O O Hf Hf O Hf O O O Hf Hf O Hf O O O Hf O O O O O O Hf O O O O Hf O O Hf O Hf Hf O O O O Hf O Hf O O O O O Hf O Hf Hf O Hf Hf O Hf O Hf O O O Y O O Y O O O O O Sc O Y Y O Y O O Sc Y", "tags": "10010001001010111010110111011000110111100011001000000010111011111011000022212112122111212112221111111212121121222111112212211211122222122122212211111111111111111111", "positions_angstrom": [[1.357, 0.804, 10.291], [7.977, 2.748, 6.827], [0.426, 9.484, 7.409], [3.609, 3.326, 13.784], [2.584, 2.646, 5.699], [4.185, 0.449, 6.16], [9.515, 9.741, 5.222], [1.5, 5.533, 9.796], [2.039, 4.202, 7.725], [7.746, 1.691, 8.022], [7.982, 0.35, 11.269], [6.371, 1.012, 7.565], [2.636, 0.609, 9.322], [0.568, 9.525, 5.783], [4.583, 0.721, 12.595], [4.568, 6.109, 10.189], [0.776, 4.885, 11.095], [9.56, 9.828, 8.197], [3.171, 9.561, 9.502], [1.297, 8.131, 5.285], [8.449, 6.375, 9.995], [10.274, 10.553, 12.141], [8.597, 4.931, 5.585], [1.888, 4.593, 12.333], [7.493, 2.391, 9.454], [1.279, 0.564, 11.887], [0.085, 3.268, 6.197], [7.735, 6.29, 12.629], [5.826, 2.493, 11.215], [8.351, 9.051, 7.441], [9.152, 0.88, 8.027], [5.559, 10.349, 6.818], [4.399, 8.481, 12.902], [10.334, 6.062, 11.767], [2.138, 6.81, 7.461], [3.445, 6.462, 11.239], [9.726, 9.429, 9.739], [7.758, 4.091, 11.214], [2.308, 9.93, 12.365], [9.245, 4.48, 8.169], [2.243, 1.184, 7.852], [7.773, 6.522, 7.536], [8.866, 6.681, 11.523], [2.056, 3.324, 13.36], [9.147, 3.828, 6.661], [1.614, 5.299, 5.402], [3.706, 9.884, 13.149], [8.038, 7.598, 5.2], [1.598, 0.23, 5.45], [6.657, 4.666, 8.796], [1.607, 3.85, 6.207], [4.051, 5.562, 8.719], [10.165, 6.702, 6.565], [6.602, 9.758, 5.678], [5.011, 1.112, 11.026], [1.216, 6.734, 6.126], [1.733, 7.515, 14.34], [5.46, 4.912, 10.894], [4.755, 9.089, 9.548], [2.69, 1.112, 6.282], [6.58, 3.702, 10.164], [10.532, 3.503, 10.903], [9.12, 9.767, 11.212], [5.277, 7.608, 9.989], [1.873, 7.02, 15.839], [8.066, 5.465, 8.717], [3.8, 1.528, 10.023], [5.526, 10.162, 10.509], [8.619, 6.443, 6.164], [5.19, 9.317, 8.05], [2.451, 5.576, 8.474], [8.099, 9.102, 5.829], [5.676, 3.632, 21.876], [4.206, 7.133, 23.263], [2.911, 1.886, 23.638], [1.046, 5.385, 20.101], [5.353, 8.882, 23.689], [4.136, 1.832, 19.594], [6.936, 6.711, 17.376], [8.206, 3.634, 21.686], [9.423, 4.919, 18.442], [6.793, 5.382, 22.167], [1.542, 1.885, 22.163], [9.357, 2.067, 19.509], [4.526, 6.56, 18.492], [7.599, 5.409, 20.112], [1.543, 8.884, 22.161], [7.92, 2.933, 15.578], [10.604, 1.882, 23.69], [2.96, 0.238, 19.647], [5.481, 8.818, 16.614], [2.912, 8.887, 23.636], [2.91, 5.388, 23.637], [4.206, 0.132, 23.266], [8.057, 3.602, 19.379], [1.559, 9.055, 19.966], [0.352, 1.7, 18.261], [7.03, 1.124, 15.39], [9.785, -0.175, 18.458], [3.605, 10.316, 14.701], [7.232, 9.682, 15.981], [2.956, 7.134, 21.679], [1.826, 0.213, 17.845], [5.351, 5.382, 23.689], [9.759, 2.426, 16.612], [8.161, 5.385, 23.642], [6.848, 1.901, 19.984], [5.518, 2.013, 18.175], [0.426, 3.635, 21.877], [6.992, 8.958, 19.969], [0.427, 7.135, 21.876], [10.605, 8.884, 23.689], [9.457, 7.134, 23.269], [4.44, 1.167, 16.738], [0.529, 6.284, 16.481], [5.677, 8.04, 18.536], [6.947, 0.275, 17.902], [0.689, 8.916, 18.25], [4.205, 3.632, 23.267], [8.206, 0.134, 21.684], [3.107, 5.967, 15.86], [8.163, 1.886, 23.644], [8.208, 7.133, 21.684], [8.838, 6.604, 16.962], [6.059, 3.702, 15.194], [6.794, 1.884, 22.169], [4.224, 9.523, 18.74], [7.142, 3.233, 17.664], [8.863, 4.892, 15.827], [2.956, 0.134, 21.68], [5.678, 0.134, 21.877], [9.459, 0.133, 23.267], [0.428, 0.134, 21.873], [1.542, 5.386, 22.163], [0.299, 4.202, 16.302], [5.353, 1.883, 23.693], [6.794, 8.884, 22.166], [8.05, 0.203, 19.51], [5.68, 7.133, 21.876], [9.456, 3.633, 23.27], [8.162, 8.886, 23.642], [9.667, 6.155, 20.077], [2.954, 3.634, 21.682], [10.604, 5.384, 23.691], [6.93, 9.116, 14.188], [4.884, 1.794, 14.693], [4.521, 3.769, 17.918], [1.534, 1.905, 12.759], [5.102, 5.423, 16.598], [8.838, 8.51, 16.353], [1.129, 3.678, 14.649], [8.765, 8.304, 11.813], [8.21, 3.034, 13.639], [2.085, 8.308, 16.864], [6.334, 7.792, 13.007], [1.574, 1.842, 19.97], [8.887, 2.327, 11.609], [2.86, 3.832, 19.358], [9.743, 7.537, 18.728], [3.28, 6.413, 13.305], [1.425, 3.383, 17.75], [5.423, 6.225, 13.955], [3.667, 9.801, 16.666], [6.529, 4.52, 13.024]]}, "run_times": ["melt and quench of 2 cells with the learned potential PET-MAD, 64 runs (164 atoms): 2,374 to 6,176 s each on 4 vCPUs (AMD EPYC, Intel Xeon).", "r²SCAN relaxation, 128 runs (164 atoms): 116 to 1,543 s each on 16 vCPUs (AMD EPYC, Intel Xeon).", "HSE06 single point, 4 runs (164 atoms): 417 to 856 s each on 16 vCPUs (AMD EPYC, Intel Xeon)."]}